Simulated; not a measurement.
{"formula": "Hf3Mn4Ge4", "space_group": "Immm", "property": "magnetic ground state among collinear orders", "method": {"name": "r²SCAN", "program": "dft", "known_error": "On metals of V to Ni other than oxides and halides in our tests, it told rightly whether a magnet has a net moment or is an antiferromagnet in 82 of 96, made strong magnets' net moments 14% too large on average, and gave moments to 13 of 22 that have no magnetic order. Its competing phases and elements may have used any of our builds. Put on one zero, their energies agreed within 0.13 meV per atom in nine of ten, but about one magnetic run in fifty ended in another state."}, "notes": ["The moments are spins alone, and a site's is that within a sphere whose radius is about 0.4 of its atom's shortest bond.", "A label such as Hf1 counts that element's sites, in the structure's order.", "The values with spin–orbit coupling rest on a further run, with no atom moved and the spins started along c. All the others leave it out.", "Plain r²SCAN's moments in the antiferromagnetic metals that we tested were about right where the measured ones are large, but 1 to 2 μB too high where those are about 2 μB or less. Plain r²SCAN also gives moments, small or large, to many metals that have no magnetic order.", "r²SCAN's large moments on Mn made several metals' volumes over 5% too large in our tests."], "caution": "Some of these results are doubtful; see the notes after them.", "structure": {"cell": {"a": 3.874, "b": 6.957, "c": 13.229}, "sites": [["Hf", "2a", 0, 0, 0], ["Hf", "4j", 0.5, 0, 0.3776], ["Mn", "8l", 0, 0.3046, 0.3256], ["Ge", "4h", 0, 0.1955, 0.5], ["Ge", "4i", 0, 0, 0.2204]], "relaxed_in": "r²SCAN", "starting_structure": "a calculated one from the Open Quantum Materials Database"}, "values": {"magnetic_order": "antiferromagnetic", "kind_of_order_is_decided_in_this_method": true, "net_moment_μB_per_formula_unit": 0.0, "site_moments_μB": {"Hf1": [0.2, -0.2], "Hf2": [0.18, -0.18], "Mn": [3.14, -3.14], "Ge1": [0.03, -0.03]}, "with_spin_orbit": {"sizes_of_spin_moments_μB": {"Hf": 0.19, "Mn": 3.14}}, "without_it_on_the_same_k_points": {"sizes_of_spin_moments_μB": {"Hf": 0.19, "Mn": 3.14}}, "list_of_orders": [{"order": "the ground state's order (spins opposed in none of the Mn–Mn pairs at 2.78 Å, all at 2.80 Å and none at 4.67 Å)", "energy_meV_per_magnetic_atom": -27}, {"order": "spins opposed in all of the Mn–Mn pairs at 2.78 Å, none at 2.80 Å and all at 4.67 Å", "energy_meV_per_magnetic_atom": -1.1}, {"order": "parallel spins", "energy_meV_per_magnetic_atom": 0}, {"order": "spins opposed in all of the Mn–Mn pairs at 2.78 Å, none at 2.80 Å and none at 4.67 Å", "energy_meV_per_magnetic_atom": 6.0}]}, "ground_state": {"method": "r²SCAN", "program": "dft", "energy_above_hull_meV_per_atom": 71}, "notes_on_the_results": {"notes": ["By their coarse meshes of k-points, the list's energies can be several meV off.", "Spins are parallel out to 2.72 Å, and opposed in all of the Mn–Mn pairs at 2.89 Å and in none at 3.87 Å. The spins form (001) layers 2.0 to 4.6 Å apart, two up and two down.", "This is the lowest state found from 18 collinear starts. The list's distances and energies, per Mn, are from rougher runs with fewer k-points, on the structure relaxed from parallel spins. With the two compared states relaxed and with the full k-points, this state lies 52 meV per Mn below parallel spins. The list leaves out further states, from +7.6 up."]}}